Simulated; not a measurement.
{"property": "capture of carriers at a defect's level", "host": "monoclinic ZrO₂", "formula": "ZrO2", "space_group": "P2_1/c", "defect": "Y on a site of Zr", "symbol": "Y_Zr", "level": "(0/-1)", "series": ["Capture at the levels of Y_Zr in monoclinic ZrO₂", "Capture at the (0/-1) level of Y_Zr in monoclinic ZrO₂, alone and with a neighbouring defect", "Capture at the (0/-1) level of defects on a site of Zr in monoclinic ZrO₂", "Capture at the (0/-1) level of Y on a cation's site, in several hosts"], "method": "Every value is calculated by DFT, and not measured, in our plane-wave PAW DFT code. Each is under its method's name: the screened hybrid HSE06; DD-r²SCAN, which is r²SCAN with a share of 1/ε∞ = 0.206 of unscreened exact exchange; the middle-range hybrid HISS; or plain r²SCAN, whose gap is too narrow. The cell has 144 sites, on r²SCAN's lattice, with one mean-value k-point and smooth cutoffs centred on 510 eV (HSE06 and HISS) and 540 eV (DD-r²SCAN and r²SCAN). Each charge's start came from a search of many sites, shapes and spins in r²SCAN and HSE06, on an earlier build. HSE06 relaxed those starts. To find two states that a downhill path joins, one charge's structure is then given the other charge and relaxed. Each method relaxed both states at those spins, and followed each along the line through the minima, with closed shells kept unpolarised. Lower electronic states were searched for at both minima's structures, and not at the other points. The points take a looser SCF tolerance than the default, which moved a test's energy by under 0.2 meV. Where the carrier leaves its orbital on the defect, the difference of the two curves is extended as a straight line. Levels have Kumagai and Oba's correction (Phys. Rev. B 89, 195205), and count from that method's own band edges. The ions beyond the cell are added, as a second vibration that a point charge displaces, to the relaxation energies, Huang–Rhys factors, light, barriers and cross-sections. Cross-sections follow Alkauskas, Yan and Van de Walle (Phys. Rev. B 90, 075202), on each method's anharmonic curves. All take HSE06's electron–phonon coupling with the bands within 26 meV of the edge, uncorrected for the cell's charge, and a point charge's Sommerfeld factor at HSE06's harmonic mean mass. That analysis is by our own code. There is no spin–orbit coupling, dispersion term, vibrational entropy or narrowing of the gap by vibrations.", "lab_check": {"result": "This kind missed most of the marks that were set before it was compared with measurements. Only its levels passed. The figures are HSE06's, mostly for Si, Ge and GaN, and no gate oxide or silicon nitride was checked.", "levels": "Passed in HSE06 and DD-r²SCAN, and missed in the other two. 55 of 57 were found, and missed by 0.13 eV on average (10% of the gap), and by up to 0.67. DD-r²SCAN's missed by 0.13, HISS's by 0.18 and r²SCAN's by 0.28. Differences within a host missed by 0.14 eV, which is 90% of their mean size, though those over 0.2 eV had the right sign in 93% of pairs. The only three in oxides (Ga₂O₃ and ZnO) were all about 0.4 eV too shallow (34 to 71% of their depth). HSE06's gaps of GaN and AlN are 8% too narrow, and the other hybrids' 5 to 16% too wide. Oxides' gaps may be further off.", "relaxation_energies": "Missed. 20 were too large by 0.17 eV on average (53% of the measured mean), as an offset and not a factor, and the other hybrids' were larger still. In GaN about 0.07 eV of that comes from how the measured ones are defined. Changes within a host were good to 28%, and those over 0.1 eV had the right sign in 96% of pairs. Ten phonon energies were 37% too low, largely as they leave out the ions beyond the cell.", "light": "Missed. All 16 energies were too low, by 0.45 eV on average (17%; DD-r²SCAN's missed by 12% and HISS's by 11%) and by up to 1.3 in ZnO, though changes over 0.2 eV within a host all had the right sign. Ten widths in GaN were within 11% on average, but their order was unreliable.", "cross_sections": "Missed badly. 30 of 44 got a value. The 16 that release under three times their relaxation energy were off by a median factor of 10, and by up to 10⁵. The other 14 were off by a median factor of about 6,000, and by up to 10¹⁰ or more, nearly all too low, as were all 7 at attractive centres.", "barriers": "Missed. The cross-sections' own had a value for only 11, which missed by 0.02 eV on average, or as much as their size. Of the 16 classical barriers on the curves, 8 were under 0.1 eV, and the rest were 0.12 to 2.3 eV. So a high barrier or a small cross-section here doesn't show that the real capture is slow."}, "known_error": "A random sample, of 69 levels of 25 defects, was repeated in HSE06 in a cell about twice as large, at one k-point. In gaps over 2 eV the levels moved by 0.3% of the gap on average, the relaxation energies by 1.5% of their mean and the barriers by 5% of theirs. In narrower gaps those were 1.3%, 7% and 27%, the last mostly in a few cases. Cross-sections typically moved under twofold, but at worst by over 10⁵ (in Ge). By the later, fuller set of those repeats, about one in nine distances between the minima, and one in seven Huang–Rhys factors, moved by 10% or more. Searching 26 crossings in all coordinates changed their barriers by about 20% of their mean, and lowered 5 by over 0.1 eV. In a small cell, VASP's HSE06 repeated 172 sums of the two relaxation energies to 0.3% of their mean in the wider gaps, and to 0.5% in the narrower. In one more it ended in another electronic state, and was 55% higher. A barrier that rests on an extended curve is rough. Searching 61 defects again, with three times the random moves, found a lower state at 7 of their 183 stable charges (4%).", "definitions": "Q is the mass-weighted distance along the straight line from the higher charge's minimum (x = 0) to the lower's (x = 1). A charge's relaxation energy is its energy at the other's structure above its own minimum. Its phonon energy is from the cell's curvature along Q about that minimum, and its Huang–Rhys factor counts the phonons in its relaxation. A barrier on the curves is the least classical energy at which the two states meet, with the carrier at its band's edge. Tunnelling or a crossing off the line can make a real activation energy far lower, and a repulsive centre's field adds to it. Marcus's is (released − λ)²/4λ, for the mean relaxation energy λ, where the two are within twofold. A capture is inverted if it releases more than the final charge's relaxation energy. Light's energies are vertical ones, between the level and that band's edge. They're given where they lie in the gap and both charges keep the carrier on the defect, and don't show that it glows. A width is at half height, for a Gaussian. It takes one vibration along the line for all those in the cell, and so is narrower than they would give wherever soft and stiff ones both take part. A cross-section is for direct capture by many phonons alone, into one final structure, and is the coefficient over √(3kT/m), with the density-of-states mass. It leaves out capture through excited or hydrogen-like states, other vibrations, Auger capture and light, so a real one can be far larger. The carrier is taken to be in its band, though many oxides trap holes by themselves. A host's atom between the sites, with an empty site beside it, has sometimes just swung aside by about 1 Å, with its bonds whole. A small v is a vacancy.", "notes_with_values_in_HSE06_unless_they_name_another_method": ["In this host HSE06 traps a hole with no defect, about 0.18 eV from its band's edge. So a defect binds one only by as much as its level is deeper than that.", "Some of these results are doubtful; see the notes after them."], "band_gap_eV": {"HSE06": 5.29, "DD-r²SCAN": 6.01, "HISS": 6.14, "r²SCAN": 4.15}, "level_above_valence_band_eV": {"HSE06": 0.52, "DD-r²SCAN": 0.93, "HISS": 1.05}, "distance_between_the_minima_u½Å": {"HSE06": 2.64, "DD-r²SCAN": 2.74, "HISS": 2.85}, "longest_move_of_an_atom_Å": {"HSE06": 0.17, "DD-r²SCAN": 0.18, "HISS": 0.19}, "part_of_each_relaxation_energy_from_ions_beyond_the_cell_eV": 0.27, "states": [{"charge": 0, "net_spin_μB": 1, "structure_in_HSE06": "One Y lies on a 7-fold site of Zr, with 7 O at 2.17 to 2.37 Å.", "relaxation_is_a_rough_one_from_an_extended_curve_in": "HSE06, DD-r²SCAN and HISS", "relaxation_energy_eV": {"HSE06": 1.02, "DD-r²SCAN": 1.2, "HISS": 1.36}, "phonon_energy_meV": {"HSE06": 31, "DD-r²SCAN": 33, "HISS": 34}, "Huang_Rhys_factor": {"HSE06": 27.0, "DD-r²SCAN": 32.0, "HISS": 35.0}}, {"charge": -1, "net_spin_μB": 0, "structure_in_HSE06": "One Y lies on a 7-fold site of Zr, with 7 O at 2.18 to 2.36 Å.", "relaxation_energy_eV": {"HSE06": 1.28, "DD-r²SCAN": 1.36, "HISS": 1.47}, "phonon_energy_meV": {"HSE06": 36, "DD-r²SCAN": 36, "HISS": 37}, "Huang_Rhys_factor": {"HSE06": 31.0, "DD-r²SCAN": 33.0, "HISS": 36.0}}], "electron_capture": {"reaction": "Y_Zr(0) + e⁻ → Y_Zr(-1)", "centre": "neutral", "energy_released_eV": {"HSE06": 4.77, "DD-r²SCAN": 5.08, "HISS": 5.08}, "barrier_on_the_curves_eV": {"DD-r²SCAN": "over 2.5", "HISS": "over 2.5"}, "Marcus's_barrier_eV": {"HSE06": "over 2.5", "DD-r²SCAN": "over 2.5", "HISS": 2.38}, "emitted_light_eV": {"HSE06": 3.49, "DD-r²SCAN": 3.72, "HISS": 3.61}, "its_width_at_0_K_eV": {"HSE06": 0.57, "DD-r²SCAN": 0.58, "HISS": 0.59}, "doubts_on_the_cross_section": "In HSE06 the capture releases over three times its relaxation energy, where one vibration gives far too little, and other routes usually take over.", "direct_multiphonon_cross_section_at_300_K_cm²": {"HSE06": "under 1e-24", "DD-r²SCAN": "under 1e-24", "HISS": "under 1e-24"}, "in_HSE06": {"coupling_eV_per_u½Å": 0.0061, "coupling_taken_at": "Y_Zr(0)", "Sommerfeld_factor_at_300_K": 1.0}}, "hole_capture": {"reaction": "Y_Zr(-1) + h⁺ → Y_Zr(0)", "centre": "attractive", "energy_released_eV": {"HSE06": 0.52, "DD-r²SCAN": 0.93, "HISS": 1.05}, "barrier_rests_on_an_extended_curve_in": "HSE06, DD-r²SCAN and HISS", "barrier_on_the_curves_eV": {"HSE06": 0.07, "DD-r²SCAN": 0.02, "HISS": 0.02}, "Marcus's_barrier_eV": {"HSE06": 0.09, "DD-r²SCAN": 0.02, "HISS": 0.02}, "absorbed_light_that_frees_the_carrier_eV": {"HSE06": 1.8, "DD-r²SCAN": 2.29, "HISS": 2.52}, "doubts_on_the_cross_section": "A value over 1.3e-14 cm² passes what s-wave scattering allows at 300 K, so it only shows that the capture is very fast.", "direct_multiphonon_cross_section_at_300_K_cm²": {"HSE06": 1.9e-13, "DD-r²SCAN": 1.2e-12, "HISS": 1.1e-12}, "its_range_among_the_hybrids_in_decades": 0.8, "in_HSE06": {"coupling_eV_per_u½Å": 0.079, "coupling_taken_at": "Y_Zr(0)", "Sommerfeld_factor_at_300_K": 13.0, "coefficient_at_300_K_cm³_per_s": 1.2e-06, "cross_section_cm²": {"150 K": 2e-13, "450 K": 1.8e-13}, "its_activation_energy_near_300_K_eV": 0.0}}, "agreement_between_methods": {"the_level_lies": {"in the gap's lower half": "HSE06, DD-r²SCAN and HISS"}, "the_lower_barrier_on_the_curves_is": {"the hole's": "HSE06, DD-r²SCAN and HISS"}, "the_electron's_capture_is": {"inverted": "HSE06, DD-r²SCAN and HISS"}, "the_hole's_capture_is": {"not inverted": "HSE06, DD-r²SCAN and HISS"}, "range_of_λ_among_the_hybrids_as_percent_of_its_mean": 21}, "atoms_in_HSE06": {"orbital_that_takes_the_carrier": "By Löwdin's projections at x = 0.5 and one k-point, which can make like atoms differ, it has 56% on O7 (mostly p), 8% on O9 (mostly p) and 8% on O8 (mostly p), and 6% on the half of the atoms that is furthest from the defect.", "bonds_and_near_distances_that_change_most_Å_from_0_to_-1": ["Zr2–O7 2.187 → 2.015", "Zr2–O13 2.140 → 2.291", "O7–Zr1 2.171 → 2.047", "O10–Zr1 2.106 → 2.209", "O7–Y1 2.369 → 2.274", "O12–Zr1 2.163 → 2.248"], "columns": "atom | place at x = 0, in Å from the defect's middle | move to x = 1, in Å | moments at x = 0 and 1, in μB | Bader charges likewise", "nearest_atoms": ["Y1 | 0.00 0.00 0.00 | -0.01 0.03 0.04 | 0.01 0.00 | 2.27 2.26", "O1 | 1.22 1.67 -0.68 | 0.01 0.00 -0.05 | 0.03 0.00 | -1.34 -1.35", "O2 | 1.84 -1.11 0.43 | -0.02 0.02 -0.03 | 0.00 0.00 | -1.35 -1.35", "O3 | -0.75 -1.51 -1.44 | 0.00 0.01 0.01 | 0.00 0.00 | -1.40 -1.40", "O4 | -1.58 1.25 1.13 | -0.06 -0.01 -0.03 | 0.01 0.00 | -1.40 -1.40", "O5 | -1.16 -1.54 1.30 | -0.02 -0.02 0.00 | 0.00 0.00 | -1.39 -1.39", "O6 | -1.18 1.15 -1.65 | 0.00 0.01 -0.01 | 0.00 0.00 | -1.40 -1.40", "O7 | 0.87 0.80 2.05 | -0.07 -0.03 -0.02 | 0.77 0.00 | -0.85 -1.35", "Zr1 | 2.63 -0.45 2.26 | -0.15 0.07 -0.01 | 0.00 0.00 | 2.71 2.72", "Zr2 | -0.54 2.33 2.73 | 0.11 -0.10 -0.04 | 0.00 0.00 | 2.73 2.72", "O8 | 1.25 -1.77 3.00 | 0.02 -0.10 -0.01 | 0.06 0.00 | -1.32 -1.34", "O9 | 1.27 3.29 2.93 | 0.00 0.08 0.07 | 0.06 0.00 | -1.32 -1.34", "O10 | 4.16 -1.52 1.29 | -0.04 0.03 0.00 | 0.00 0.00 | -1.38 -1.39", "O11 | 0.30 1.57 4.57 | 0.01 0.02 0.04 | 0.02 0.00 | -1.33 -1.34", "O12 | 3.64 -1.45 3.90 | -0.03 0.03 0.00 | 0.00 0.00 | -1.39 -1.39", "O13 | -1.55 3.80 3.91 | 0.00 0.01 0.00 | 0.00 0.00 | -1.39 -1.39"]}, "curves_in_HSE06": {"columns": "x | Q in u½Å | the cell's energy in eV above its own minimum, of Y_Zr(0) | of Y_Zr(-1). Brackets mark a point that the curve leaves out, as one charge's electrons are changing their state there or before it, and a dash one that wasn't obtained.", "points": ["-1.68 | -4.45 | 2.608 | 6.697", "-1.25 | -3.29 | 1.406 | 4.764", "-0.83 | -2.19 | 0.608 | 3.208", "-0.43 | -1.13 | 0.157 | 1.994", "0.00 | 0.00 | 0.000 | 1.007", "0.25 | 0.66 | 0.050 | 0.576", "0.50 | 1.32 | 0.182 | 0.261", "0.75 | 1.98 | (0.334) | 0.067", "1.00 | 2.64 | (0.393) | 0.000", "1.36 | 3.61 | (0.547) | 0.150", "1.73 | 4.56 | (0.989) | 0.614", "2.08 | 5.50 | (1.764) | 1.416", "2.44 | 6.46 | – | 2.619"]}, "host_crystal": {"primitive_cell_Å": ["5.1534 0.0000 -0.0098", "0.0000 5.2249 0.0000", "-0.8617 0.0000 5.2606"], "supercell_matrix": [[-1, -2, -1], [1, -2, 1], [-2, 1, 1]], "nearest_image_Å": 12.5, "means_over_directions_in_r²SCAN": {"optical_permittivity": 4.86, "static_permittivity": 20.1, "mean_longitudinal_optical_phonon_meV": 87}, "masses_of_one_band_and_valley_in_HSE06": {"electron": {"density_of_states": 3.1, "harmonic_mean": 1.4}, "hole": {"density_of_states": 3.3, "harmonic_mean": 2.6}}}, "notes_on_the_results": {"notes_with_values_in_HSE06_unless_they_name_another_method": ["The search for starts, in HSE06 or r²SCAN, met a state well under its own lowest Y_Zr(0), at this charge or another, in which the host had rearranged further or another defect had formed. That state wasn't taken as a start.", "In DD-r²SCAN the carrier changes its orbital on the defect between the minima. The curves keep to one orbital, so barriers beyond that change are less sure.", "In r²SCAN a carrier spread over the cell on relaxing, so there are no values.", "With no defect, this host traps two holes in HSE06 as an O–O bond, and this level is little deeper than that, if at all. "]}, "run_times": ["HSE06 relaxation and search for lower electronic states in our DFT code, 3 runs (144 atoms): 22 to 31 s each on one H100.", "HSE06 in our DFT code: both charges' relaxations, the points of both curves, and the searches for lower electronic states (144 atoms): 198 s on one H100.", "HSE06 relaxation of the perfect supercell, and band edges in the primitive cell, in our DFT code (144 atoms): 16 s on one H200.", "HSE06 electron–phonon couplings with the band edges in our DFT code (144 atoms): 109 s on one H100.", "DD-r²SCAN in our DFT code: both charges' relaxations, the points of both curves, and the searches for lower electronic states (144 atoms): 237 s on one H100.", "DD-r²SCAN relaxation of the perfect supercell, and band edges in the primitive cell, in our DFT code (144 atoms): 24 s on one H200.", "HISS in our DFT code: both charges' relaxations, the points of both curves, and the searches for lower electronic states (144 atoms): 236 s on one H100.", "HISS relaxation of the perfect supercell, and band edges in the primitive cell, in our DFT code (144 atoms): 33 s on one H200.", "r²SCAN in our DFT code: both charges' relaxations, the points of both curves, and the searches for lower electronic states (144 atoms): 712 s on 32 vCPUs (AMD EPYC 9755).", "r²SCAN relaxation of the perfect supercell, and band edges in the primitive cell, in our DFT code (144 atoms): 12 s on 32 vCPUs (AMD EPYC)."]}